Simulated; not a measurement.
{"stack_from_the_bottom_up": "Mo(110) | AlNi-terminated Ni5Al3(001)", "subject": "The electrical resistance and the adhesion of a clean, sharp join of two conductors, as at the floor of a via in a chip's wiring.", "series": ["Sharp joins with Mo(110) (what changes is the other conductor, and with it the match of the lattices)", "Sharp joins with AlNi-terminated Ni5Al3(001) (what changes is the other conductor, and with it the match of the lattices)"], "method": {"structure": "Plane-wave PAW r²SCAN in our DFT code, at 0 K, with a smooth cutoff centred on 480 eV and no spin–orbit coupling. The slab has 166 atoms and 98 Å², with vacuum beyond it and a dipole correction. Its crystals share one plane lattice, at which each bulk was relaxed along the normal. Each lead's outer planes keep that bulk's spacing, and the upper ones move as one block. The rest was relaxed with 8 k-points in the plane and 0.2 eV of Gaussian smearing, without spin.", "search": "The learned potentials PET-MAD-XS and PET-MAD proposed forms, in 360 relaxations and short anneals. Those varied each crystal's translation and twin, and the number of each lead's atoms at its face (by whole formula units), which come from or go to its bulk. 2 of 2 independent searches ended within 0.01 J/m² of PET-MAD's lowest. r²SCAN relaxed 3 forms, and the lowest that kept both leads' crystals whole is given. The faces, their terminations and orientation, and the repeat were chosen, and not searched. The interfaces were kept sharp, so mixing and reaction weren't tried.", "resistance": "Landauer transmission at zero bias between two semi-infinite perfect crystals, from plane-wave PAW DFT in our DFT code, in r²SCAN, PBEsol and LAK (the meta-GGA of Lebeda, Aschebrock and Kümmel), all on one structure. The junction's potential comes from a slab of 332 atoms, with about 15 Å or more of each crystal, k-points that span 38 Å or more, a Gaussian smearing of 0.1 eV and no search for lower electronic states. Each crystal's potential comes from a bulk run of its own. The plane waves fade out smoothly around 480 eV in r²SCAN, 360 eV in PBEsol and 570 eV in LAK. The conductance per area, G, is averaged over the electrons' energies at 300 K, with the atoms at rest, and is summed over 52 inequivalent k-points in r²SCAN, on a fixed mesh of 10×10. With G₁ and G₂ the perfect crystals' ballistic conductances, the specific resistance is 1/G − (1/G₁ + 1/G₂)/2, a formula that takes the arriving electrons' directions to be randomised. 1 fΩ m² is 10⁻¹⁵ Ω m².", "adhesion": "The work of adhesion parts two materials. A bare lead is left with a perfect, pure face, for which any atoms come from or go to its bulk. Each half keeps the stack's plane lattice, and was shaken and relaxed by r²SCAN, with no search for reconstructions. The energies are single points with 20 k-points and 0.15 eV of smearing, extrapolated to none, each with a search for lower electronic states, which tries other magnetic orders in r²SCAN only. PBEsol and RPBE use r²SCAN's structures, scaled evenly to their own mean volume of the two leads."}, "checks_and_errors": {"resistance": "This method missed its lab check. On sharp joins of 27 pairs of elemental metals, the main method differed from the resistances measured in cold, mostly sputtered multilayers by a factor of 1.8 on average, with 16 too high, and several off by over threefold. A magnet counted by a quarter of the sum of its two spins' resistances. Without the 4 pairs that mix most in those samples the mean factor was 1.6. Where two pairs' measurements differ by over 75%, it ordered them rightly 83% of the time. Through a layer of h-BN it was many orders of magnitude under the one measurement, whose transferred sheet may not have been in clean contact. We found no usable measurement for a conducting liner, a residue or a compound's join. As a second code, SIESTA with TBtrans repeated 88 of our smaller junctions in PBEsol, on the same structures and by the same formula. Of those, 53 had a liner or residue, and 81 were drawn at random. It gave no result on 2 more. It hadn't finished 2 more. Our DFT code's whole resistance differed from SIESTA's by a median 1.9%, and by at most 17%.", "adhesion": "Works of adhesion missed our lab check, on 12 similar pairs, nearly all with Cu. Clean cells at 0 K differed from the measurements, most of which were made hot, by 99% of their size on average (10 too high).", "our_tests_of_these_stacks": "In 12 stacks, longer leads with refined k-points moved the resistance by under 4%, but by 9% through graphene. In eight, denser k-points moved the work by under 1%. Relaxing 4 Å more of each lead moved the work by up to 3%, and the resistance by up to 4% in six joins and by 5, 9 and 21% through three crystalline films. In 12 joins drawn at random, a search of twice the effort from another seed found a form over 0.01 J/m² lower once, by 0.02 J/m². Another orientation can change both values far more. ", "limits": "A real join is often rough, mixed or contaminated. A small repeat has no widely spaced misfit dislocations, and fixes the crystals' orientation and strain."}, "layers_in_r²SCAN": {"lower Mo": {"crystal": "bcc", "surface_cells": 14, "principal_strains_in_the_plane_percent": [1.9, -2.3], "strain_along_the_normal_percent": 0.0}, "upper Ni5Al3": {"crystal": "space group Cmmm", "axes_of_its_indices_A": [6.6, 7.4, 3.7], "surface_cells": 4, "principal_strains_in_the_plane_percent": [2.4, -1.8], "strain_along_the_normal_percent": -0.3, "least_angle_between_its_closest_rows_and_those_of_the_crystal_below_deg": 0}, "atoms_added_to_the_lower_and_the_upper_lead's_perfect_face": [0, 0]}, "resistance": {"by_method": {"r²SCAN": {"specific_resistance_fOhm_m2": 2.14, "conductance_per_fOhm_m2": 0.2968, "perfect_crystal's_ballistic_conductance_per_fOhm_m2": {"lower Mo": 1.16, "upper Ni5Al3": 0.628}, "percent_of_channels_reflected": {"lower Mo": 74.5, "upper Ni5Al3": 52.7}, "percent_that_must_reflect_for_want_of_a_channel_at_the_same_wavevector_of_this_cell": {"lower Mo": 46.0, "upper Ni5Al3": 0.0}, "change_in_the_resistance_on_every_other_k_point_percent": -3.4}, "PBEsol": {"specific_resistance_fOhm_m2": 2.06, "conductance_per_fOhm_m2": 0.3074, "perfect_crystal's_ballistic_conductance_per_fOhm_m2": {"lower Mo": 1.2, "upper Ni5Al3": 0.64}, "percent_of_channels_reflected": {"lower Mo": 74.5, "upper Ni5Al3": 52.0}, "percent_that_must_reflect_for_want_of_a_channel_at_the_same_wavevector_of_this_cell": {"lower Mo": 47.0, "upper Ni5Al3": 0.0}, "change_in_the_resistance_on_every_other_k_point_percent": -3.9}, "LAK": {"specific_resistance_fOhm_m2": 2.29, "conductance_per_fOhm_m2": 0.2806, "perfect_crystal's_ballistic_conductance_per_fOhm_m2": {"lower Mo": 1.11, "upper Ni5Al3": 0.608}, "percent_of_channels_reflected": {"lower Mo": 74.8, "upper Ni5Al3": 53.8}, "percent_that_must_reflect_for_want_of_a_channel_at_the_same_wavevector_of_this_cell": {"lower Mo": 45.0, "upper Ni5Al3": 0.0}, "change_in_the_resistance_on_every_other_k_point_percent": -1.5}}, "range_across_methods_as_percent_of_their_mean": 10.9, "what_it_adds_to_a_via_of_10_by_10_nm_in_r²SCAN_ohm": 21.4, "specific_resistance_if_the_join_scattered_every_electron_at_random_from_r²SCAN's_leads_fOhm_m2": 1.23}, "adhesion": {"lower Mo | upper Ni5Al3": {"work_of_adhesion_J_m2": {"r²SCAN": 4.23, "PBEsol": 4.38, "RPBE": 3.56}, "work_functions_of_the_parted_faces_in_r²SCAN_eV": {"lower half": 4.52, "upper half": 4.75}}}, "with_copper_for_comparison": {"Cu(111) | Mo(110)": {"specific_resistance_fOhm_m2": {"r²SCAN": 1.46, "PBEsol": 1.39, "LAK": 1.53}, "work_of_adhesion_J_m2": {"r²SCAN": 3.58, "PBEsol": 3.82, "RPBE": 2.85}}, "Cu(111) | AlNi-terminated Ni5Al3(001)": {"specific_resistance_fOhm_m2": {"r²SCAN": 1.48, "PBEsol": 1.47, "LAK": 1.54}, "work_of_adhesion_J_m2": {"r²SCAN": 3.0, "PBEsol": 3.11, "RPBE": 2.31}}}, "bonds_and_charges_in_r²SCAN": {"lower Mo | upper Ni5Al3": {"spacing_of_the_two_first_layers_A": 2.22, "their_ranges_of_heights_A": [0.06, 0.21], "pairs_of_the_two_materials": {"Mo-Al": {"shortest_A": 2.61, "within_3.19_A": {"per_nm2": 24.5, "mean_A": 2.82}}, "Mo-Ni": {"shortest_A": 2.51, "within_3.3_A": {"per_nm2": 27.6, "mean_A": 2.83}}}, "atoms_at_the_interface": {"lower Mo": {"Mo": {"atoms": 14, "mean_hirshfeld_moment_muB": 0.0}}, "upper Ni5Al3": {"Al": {"atoms": 8, "mean_hirshfeld_moment_muB": 0.0}, "Ni": {"atoms": 8, "mean_hirshfeld_moment_muB": 0.0}}}}, "the leads' deeper relaxed planes": {"lower Mo": {"Mo": {"atoms": 28, "mean_hirshfeld_moment_muB": 0.0}}, "upper Ni5Al3": {"Al": {"atoms": 16, "mean_hirshfeld_moment_muB": 0.0}, "Ni": {"atoms": 32, "mean_hirshfeld_moment_muB": 0.0}}}}, "notes": ["r²SCAN found moments of up to 0.6 μB in the stack and 0.6 μB in the upper half, counting the slab's far faces. The other methods' single points lost them, so those moments may be an artefact of r²SCAN."], "structure": {"about": "The relaxed slab. Its first 28 atoms and its next 32 are perfect crystal, which the lower and the upper lead continue.", "cell_A": [[10.1161, 0.0, 0.0], [-4.0557, 9.6731, 0.0], [0.0, 0.0, 34.0]], "atoms_A": [["Mo", 0.573, 5.527, 8.729], ["Mo", 3.173, 6.218, 8.729], ["Mo", 5.774, 6.909, 8.729], ["Mo", -1.741, 7.6, 8.729], ["Mo", 0.859, 8.291, 8.729], ["Mo", 3.46, 8.982, 8.729], ["Mo", 0.0, 0.0, 8.729], ["Mo", 2.601, 0.691, 8.729], ["Mo", 5.201, 1.382, 8.729], ["Mo", 7.802, 2.073, 8.729], ["Mo", 0.286, 2.764, 8.729], ["Mo", 2.887, 3.455, 8.729], ["Mo", 5.488, 4.146, 8.729], ["Mo", -2.028, 4.837, 8.729], ["Mo", 1.73, 4.491, 6.5], ["Mo", 4.33, 5.182, 6.5], ["Mo", 6.931, 5.873, 6.5], ["Mo", -0.584, 6.564, 6.5], ["Mo", 2.016, 7.255, 6.5], ["Mo", 4.617, 7.946, 6.5], ["Mo", -2.899, 8.637, 6.5], ["Mo", -0.298, 9.328, 6.5], ["Mo", 6.358, 0.345, 6.5], ["Mo", 8.959, 1.036, 6.5], ["Mo", 1.443, 1.727, 6.5], ["Mo", 4.044, 2.418, 6.5], ["Mo", 6.645, 3.109, 6.5], ["Mo", -0.871, 3.8, 6.5], ["Al", 2.586, 2.075, 25.059], ["Al", 7.644, 2.075, 25.059], ["Al", -1.971, 6.912, 25.059], ["Al", 3.087, 6.912, 25.059], ["Al", 5.71, 4.76, 25.059], ["Al", 0.652, 4.76, 25.059], ["Al", 1.153, 9.597, 25.059], ["Al", -3.905, 9.597, 25.059], ["Ni", 3.127, 4.502, 25.059], ["Ni", 8.185, 4.502, 25.059], ["Ni", -1.43, 9.339, 25.059], ["Ni", 3.628, 9.339, 25.059], ["Ni", 5.168, 2.334, 25.059], ["Ni", 0.11, 2.334, 25.059], ["Ni", 0.612, 7.17, 25.059], ["Ni", 5.67, 7.17, 25.059], ["Al", 4.148, 3.418, 26.916], ["Al", -0.91, 3.418, 26.916], ["Al", -0.409, 8.254, 26.916], ["Al", 4.649, 8.254, 26.916], ["Ni", 1.869, 5.836, 26.916], ["Ni", 6.927, 5.836, 26.916], ["Ni", 1.368, 1.0, 26.916], ["Ni", 6.426, 1.0, 26.916], ["Ni", 4.398, 5.836, 26.916], ["Ni", -0.66, 5.836, 26.916], ["Ni", 3.897, 1.0, 26.916], ["Ni", 8.955, 1.0, 26.916], ["Ni", 1.619, 3.418, 26.916], ["Ni", 6.677, 3.418, 26.916], ["Ni", -2.938, 8.254, 26.916], ["Ni", 2.12, 8.254, 26.916], ["Mo", -2.878, 8.544, 15.401], ["Mo", -0.294, 9.298, 15.432], ["Mo", 6.347, 0.467, 15.379], ["Mo", 8.961, 1.027, 15.376], ["Mo", 1.449, 1.606, 15.372], ["Mo", 4.036, 2.475, 15.424], ["Mo", 6.628, 3.186, 15.402], ["Mo", -0.84, 3.737, 15.404], ["Mo", 1.777, 4.39, 15.367], ["Mo", 4.301, 5.293, 15.409], ["Mo", 6.931, 5.863, 15.398], ["Mo", -0.557, 6.447, 15.414], ["Mo", 1.966, 7.37, 15.37], ["Mo", 4.589, 7.997, 15.404], ["Mo", -1.736, 7.589, 13.203], ["Mo", 0.864, 8.289, 13.202], ["Mo", 3.46, 8.999, 13.164], ["Mo", 6.056, 9.656, 13.184], ["Mo", 2.61, 0.675, 13.187], ["Mo", 5.193, 1.398, 13.184], ["Mo", 7.805, 2.085, 13.184], ["Mo", 0.286, 2.744, 13.166], ["Mo", 2.881, 3.46, 13.196], ["Mo", 5.482, 4.156, 13.198], ["Mo", -2.027, 4.829, 13.164], ["Mo", 0.568, 5.522, 13.207], ["Mo", 3.175, 6.226, 13.205], ["Mo", 5.773, 6.913, 13.163], ["Mo", -0.577, 6.564, 10.961], ["Mo", 2.009, 7.257, 10.961], ["Mo", 4.617, 7.943, 10.96], ["Mo", -2.894, 8.636, 10.953], ["Mo", -0.302, 9.328, 10.962], ["Mo", 6.36, 0.345, 10.966], ["Mo", 8.959, 1.036, 10.947], ["Mo", 1.441, 1.727, 10.965], ["Mo", 4.048, 2.417, 10.962], ["Mo", 6.641, 3.109, 10.952], ["Mo", -0.871, 3.803, 10.961], ["Mo", 1.736, 4.488, 10.962], ["Mo", 4.323, 5.182, 10.959], ["Mo", 6.931, 5.873, 10.967], ["Al", 2.608, 2.089, 17.718], ["Al", 7.692, 2.029, 17.577], ["Al", -1.983, 7.006, 17.638], ["Al", 3.132, 6.769, 17.626], ["Al", 5.709, 4.671, 17.625], ["Al", 0.598, 4.902, 17.639], ["Al", 1.15, 9.56, 17.721], ["Al", -3.95, 9.663, 17.577], ["Ni", 3.182, 4.395, 17.639], ["Ni", 8.184, 4.547, 17.544], ["Ni", -1.455, 9.381, 17.659], ["Ni", 3.625, 9.216, 17.513], ["Ni", 5.198, 2.273, 17.647], ["Ni", 0.122, 2.47, 17.517], ["Ni", 0.55, 7.269, 17.645], ["Ni", 5.664, 7.14, 17.536], ["Al", 4.189, 3.39, 19.519], ["Al", -0.91, 3.438, 19.449], ["Al", -0.445, 8.277, 19.526], ["Al", 4.647, 8.238, 19.446], ["Ni", 1.869, 5.836, 19.488], ["Ni", 6.922, 5.837, 19.465], ["Ni", 1.339, 1.018, 19.492], ["Ni", 6.461, 0.981, 19.491], ["Ni", 4.419, 5.807, 19.498], ["Ni", -0.687, 5.866, 19.505], ["Ni", 3.902, 0.996, 19.536], ["Ni", 8.956, 1.002, 19.46], ["Ni", 1.607, 3.436, 19.493], ["Ni", 6.716, 3.403, 19.483], ["Ni", -2.982, 8.271, 19.488], ["Ni", 2.138, 8.233, 19.497], ["Al", 2.575, 2.091, 21.347], ["Al", 7.664, 2.074, 21.347], ["Al", -1.994, 6.919, 21.347], ["Al", 3.099, 6.913, 21.348], ["Al", 5.728, 4.754, 21.346], ["Al", 0.641, 4.757, 21.347], ["Al", 1.168, 9.581, 21.348], ["Al", -3.926, 9.599, 21.348], ["Ni", 3.126, 4.509, 21.343], ["Ni", 8.195, 4.502, 21.34], ["Ni", -1.458, 9.357, 21.364], ["Ni", 3.649, 9.329, 21.336], ["Ni", 5.197, 2.316, 21.363], ["Ni", 0.092, 2.343, 21.335], ["Ni", 0.616, 7.161, 21.346], ["Ni", 5.655, 7.171, 21.339], ["Al", 4.149, 3.419, 23.203], ["Al", -0.91, 3.419, 23.209], ["Al", -0.411, 8.253, 23.203], ["Al", 4.649, 8.253, 23.21], ["Ni", 1.87, 5.835, 23.2], ["Ni", 6.927, 5.836, 23.2], ["Ni", 1.361, 1.006, 23.2], ["Ni", 6.434, 0.993, 23.2], ["Ni", 4.399, 5.834, 23.203], ["Ni", -0.661, 5.838, 23.203], ["Ni", 3.898, 1.0, 23.201], ["Ni", 8.956, 1.0, 23.207], ["Ni", 1.618, 3.42, 23.202], ["Ni", 6.681, 3.416, 23.205], ["Ni", -2.942, 8.257, 23.205], ["Ni", 2.121, 8.252, 23.203]]}, "run_times": ["r²SCAN relaxation of a bulk crystal, in our DFT code (1 atoms): 5 s on 8 vCPUs (AMD EPYC).", "r²SCAN relaxation of a bulk crystal, in our DFT code (8 atoms): 45 s on 16 vCPUs (Intel Xeon).", "r²SCAN relaxation of the bulk crystals on their common plane lattice, in our DFT code (8 atoms): 127 s on 16 vCPUs (Intel Xeon).", "search for the stack's forms with the learned potentials PET-MAD-XS and PET-MAD, 2 runs (166 atoms): 554 to 649 s each on 16 vCPUs (AMD EPYC, Intel Xeon).", "r²SCAN relaxation of the stack, in our DFT code, 3 runs (165 to 166 atoms): 25 to 39 s each on one H100.", "r²SCAN single point of a strained bulk crystal, in our DFT code (1 atoms): 148 s on 16 vCPUs (Intel Xeon).", "r²SCAN single point, in our DFT code, 2 runs (70 to 166 atoms): 37 to 277 s each on one H100.", "r²SCAN relaxation of one of the parted halves, in our DFT code, 2 runs (70 to 96 atoms): 76 to 301 s each on 16 vCPUs (AMD EPYC, Intel Xeon).", "r²SCAN single point, in our DFT code, in which at least one calculation stopped for want of memory: 702 s on 16 vCPUs (AMD EPYC).", "PBEsol relaxation of a bulk crystal, in our DFT code, 2 runs (1 to 8 atoms): 5 to 44 s each on 16 vCPUs (AMD EPYC, Intel Xeon).", "PBEsol single point, in our DFT code (70 atoms): 637 s on 16 vCPUs (AMD EPYC).", "RPBE relaxation of a bulk crystal, in our DFT code, 2 runs (1 to 8 atoms): 4 to 28 s each on 16 vCPUs (AMD EPYC, Intel Xeon).", "RPBE single point, in our DFT code (70 atoms): 790 s on 16 vCPUs (AMD EPYC).", "r²SCAN single point, in our DFT code (96 atoms): 3,673 s on 16 vCPUs (AMD EPYC).", "PBEsol single point, in our DFT code, 2 runs (96 to 166 atoms): 19 to 33 s each on one H100.", "RPBE single point, in our DFT code, 2 runs (96 to 166 atoms): 25 to 37 s each on one H100.", "r²SCAN transmission in our DFT code (332 atoms): 211 s on one H100.", "PBEsol transmission in our DFT code (332 atoms): 162 s on one H100.", "LAK transmission in our DFT code (332 atoms): 351 s on one H100."]}